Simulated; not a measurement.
{"formula": "Ga(IO3)3", "space_group": "P6_3", "property": "point defect", "of": {"defect": "N on O's site", "site": ["O", "6c", 0.127, 0.5498, 0.7894]}, "method": {"name": "r²SCAN supercell at one k-point, searched from several starting structures in PBEsol, corrected for its size, and set against HSE06's band edges", "program": "VASP 6.6.1, with our DFT code for the band edges and the permittivity, and pydefect 0.10.1 for the correction", "known_error": "Twenty-four acceptors' levels were 0.26 eV from measured ones on average, and mostly too deep; formation energies were 0.5 eV off for Schottky and Frenkel pairs, nearly all in halides, and a like calculation of neutral oxygen vacancies was 0.8 eV off."}, "notes": ["The remaining notes are on the crystal's structure and ground state.", "The gap in r²SCAN is typically 20 to 30% too narrow, by our tests."], "caution": "Some of these results are doubtful; see the notes after them.", "values": {"host_band_gap_eV": 4.91, "stable_charges": [3, 2, 0, -1], "further_charges_may_be_stable": true, "transition_levels": [{"charges": "+3/+2", "above_valence_band_eV": 0.92, "below_conduction_band_eV": 3.99}, {"charges": "+2/0", "above_valence_band_eV": 1.23, "below_conduction_band_eV": 3.68}, {"charges": "0/-1", "above_valence_band_eV": 2.19, "below_conduction_band_eV": 2.71}], "formation_energy_with_fermi_level_at_valence_band_top_eV": {"+3": 2.06, "+2": 2.98, "+1": 4.22, "0": 5.43, "-1": 7.62}, "formation_energy_with_fermi_level_in_mid_gap_eV": 5.17, "growth_for_these_energies": {"chemical_potentials_from_elements_at_0_K_eV": {"N": -1.03, "O": 0.0}, "in_equilibrium_with": ["N₂ gas at 1000 K and 1 bar", "solid Ga₂O₃ from the Materials Project"]}, "unpaired_electrons": {"+3": 0, "+2": 1, "0": 1, "-1": 0}, "capture_of_a_carrier": {"charge_before": 0, "captures": "electron", "zero_phonon_line_eV": 2.71, "relaxation_energy_eV": 1.09, "mean_phonon_energy_meV": 47, "huang_rhys_factor": 22.9, "classical_barrier_to_nonradiative_capture_eV": 0.61, "emission_peak_if_radiative_eV": 1.62, "emission_width_at_300_K_eV": 0.63}}, "structure": {"cell": {"a": 9.128, "c": 5.308}, "sites": [["Ga", "2b", "1/3", "2/3", 0], ["I", "6c", 0.0226, 0.3364, 0.642], ["O", "6c", 0.0482, 0.2207, 0.8928], ["O", "6c", 0.127, 0.5498, 0.7894], ["O", "6c", 0.1915, 0.7128, 0.2283]], "relaxed_in": "r²SCAN", "starting_structure": "a measured one from the Crystallography Open Database"}, "ground_state": {"method": "r²SCAN", "program": "our DFT code", "energy_above_hull_meV_per_atom": 0, "magnetic_order": "none"}, "notes_on_the_results": {"notes": ["Charges from +3 to −1 were calculated, in a supercell of 78 atoms whose images lie 10.6 Å apart. There, at one mean-value k-point, away from Γ, VASP relaxed 19 defect structures with PBEsol, and then, with r²SCAN, the best at each charge that the defect held. A relaxation stops, often at its first step in the second functional, once it is predicted to gain under 4 meV more in the first or 8 meV in the second, and that gain is counted. One that runs out of steps may have up to 50 meV left. The size correction (after Kumagai and Oba) uses a static permittivity of 6.7 to 8.8 by axis. Of three sites it is on the one that is lowest at a charge of −1, by 0.11 and 0.20 eV in PBEsol. Its other charges were started only there, and on another site its levels may differ.", "Aligned by the mean electrostatic potential, HSE06's valence-band top lies 0.66 eV below r²SCAN's, and its conduction-band bottom 0.31 eV above r²SCAN's, whose gap is 3.93 eV with the supercell's settings. These values leave out spin–orbit coupling, which narrows the ground state's gap by 0.06 eV. Unless it is said below, a deep level stays put while those edges move, so its depth changes by that edge's shift.", "The level (+2/0) takes more than one electron at once, but there the charge +1 lies 0.01 eV higher, so near that a negative U isn't shown.", "At a charge of −1, it has 1 I at 1.86 Å and 1 Ga at 1.94 Å, where O had 1 I at 1.86 Å and 1 Ga at 1.98 Å, and lies 0.3 Å off the site. At a charge of 0, with one unpaired electron and 80% of the atoms' spin on one N, it has 1 I at 1.96 Å and 1 Ga at 2.01 Å, where O had 1 I at 1.86 Å and 1 Ga at 1.98 Å. At a charge of +2, with one unpaired electron and 62% of the atoms' spin on one N and one O, it has 1 O at 1.19 Å, where O had 1 I at 1.86 Å and 1 Ga at 1.98 Å (of which 1 Ga is now 2.36 Å away and 1 I is now 2.58 Å away), and lies 0.3 Å off the site, and one O atom has moved 1.8 Å towards the defect's site. At a charge of +3, it has 1 O at 1.19 Å and 1 Ga at 2.04 Å, where O had 1 I at 1.86 Å and 1 Ga at 1.98 Å (of which 1 I is now 3.29 Å away), and lies 1.1 Å off the site, and one Ga atom has moved 1.0 Å away from the defect's site.", "At a charge of +1 it or the atoms near it can rearrange, but the best such structure that was found misses being stable by 0.01 eV where it comes nearest: it has 1 O at 1.37 Å and 1 Ga at 2.00 Å, where O had 1 I at 1.86 Å and 1 Ga at 1.98 Å (of which 1 I is now 2.14 Å away), and lies 0.4 Å off the site, and one O atom has moved 1.5 Å towards the defect's site.", "By these energies the crystal can't form from I₂ and O₂ at 1000 K and 1 bar (−1.06 eV for I and −1.10 eV for O), so the growth that needs the least of those gases is taken, whether or not it is the best.", "At a charge of 0 the defect can capture an electron from the conduction-band bottom, which frees 2.71 eV. The atoms then move, by 4.3 amu^½ Å in mass-weighted distance, and give 1.09 eV to phonons, so the emission peaks at 1.62 eV. Of that relaxation, 0.29 eV is the correction for the cell's size, mostly for the ions' polarisation beyond it. The motion and its forces are only those within the cell. By the forces that set off that motion, the phonons' mean energy is 47 meV, and so the Huang–Rhys factor is 23. That makes the band 0.53 eV wide at half its height in the cold, and 0.63 eV at 300 K. The two states' parabolas cross 0.61 eV up, which is the classical barrier to capture without light. Any error in HSE06's gap passes into these energies. Stiff modes rule the phonons' mean energy, so the Huang–Rhys factor is a lower bound. The electron is taken from its band's edge, though by this method it first traps itself in this crystal, by 0.92 eV, which would lower the zero-phonon line by as much. In our tests in GaN, this method's emission peaks were 0.15 to 0.9 eV too low.", "The size correction reaches 1.7 eV, so the energy at a charge of +3 is less sure. Only the nearest neighbours are listed, so longer bonds may be left out. HSE06 often makes so wide a gap too narrow, by a few tenths of an eV or, in the widest, by over 2 eV, so levels may lie further from one edge or both than is given, and one just inside the true gap may be missed. The edges' error also passes into the formation energies of charged states, and of those with a shallow or localised carrier."]}, "run_times": {"this_property": ["Our DFT code, r²SCAN single point (26 atoms, 45 k-points): 16 s on 4 vCPUs (AMD EPYC).", "Our DFT code, HSE06 single point with band energies (26 atoms, 16 k-points, bands at 2 k-points): 63 s on 16 vCPUs (AMD EPYC).", "Our DFT code, r²SCAN single point with band energies (26 atoms, 96 k-points, bands at 4 k-points): 23 s on 4 vCPUs (AMD EPYC).", "Our DFT code, r²SCAN DFPT Γ-point phonons, permittivity and Born charges with their ground state (26 atoms, 45 k-points, further k-points of its own for the field's response): 76 s on 16 vCPUs (AMD EPYC).", "pydefect, finite-size charge corrections, 22 runs: 2 to 3 s each on 4 vCPUs (AMD EPYC), summing to 51 s.", "Its runs, timed or not, include those on the perfect crystal, and any on an element, but not those behind its hull of competing phases."]}}